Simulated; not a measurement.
{"formula": "NiPtZn3Sn2", "space_group": "P6_3/mmc", "property": "relaxed structure and formation energy", "method": {"name": "r²SCAN", "program": "dft", "known_error": "On alloys and other crystals with few anions or none in our tests, it missed measured formation enthalpies by 0.05 eV per atom and volumes by 1.5% on average. Its competing phases and elements may have used any of our builds. Put on one zero, their energies agreed within 0.13 meV per atom in nine of ten, but about one magnetic run in fifty ended in another state."}, "notes": ["A learned potential took the relaxation's first steps, and DFT finished it. No distortion of lower symmetry was looked for, except any that an order of spins or orbitals brings, so the crystal may be unstable against one.", "The values with spin–orbit coupling rest on a further run, with no atom moved. All the others leave it out.", "The hull is built from a list of measured and predicted phases of these elements, in the same method. Most of those were relaxed by a learned potential and then loosely by DFT, which in a few left the potential's cell as it was.", "In our tests the cohesive energies of 22 transition metals missed by 0.4 eV per atom on average, and a compound carries its elements' errors in proportion.", "The states at the Fermi level are averaged over about 0.1 eV.", "A label such as Zn1 counts that element's sites, in the structure's order.", "Our list of phases has no other structure of this formula, so none was compared.", "r²SCAN puts grey tin, the reference for Sn, about 0.1 eV per atom too far below white tin, the metal (against the real difference in Mehl et al., arXiv:2010.07168). So a metal's formation energy can be about 0.1 eV too high for each Sn atom, as our fit to measured intermetallics also finds, with a wide scatter. That changes its energy above the hull only where elemental Sn is a competing phase."], "values": {"formation_energy_eV_per_atom": -0.325, "energy_above_hull_meV_per_atom": 7, "cohesive_energy_eV_per_atom": 3.36, "band_gap_eV": 0.0, "states_at_fermi_level_per_eV_per_atom": 0.26, "unenhanced_sommerfeld_coefficient_mJ_per_K2_per_mol_of_atoms": 0.62, "density_g_per_cm3": 9.57, "volume_Å3_per_atom": 17.04, "magnetic_order": "none", "formation_energy_with_spin_orbit_eV_per_atom": -0.317, "band_gap_with_spin_orbit_eV": 0.0, "states_at_fermi_level_with_spin_orbit_per_eV_per_atom": 0.26, "dimensions_of_bonding": 3, "is_polar": false, "nearest_neighbours_Å": {"Zn–Zn": 2.42, "Ni–Zn": 2.44, "Ni–Sn": 2.63, "Pt–Zn": 2.65}, "neighbours": {"Ni": "9 Zn (3 at 2.44 and 6 at 2.72 Å) and 2 Sn at 2.63 Å", "Pt": "2 Zn at 2.65 Å and 6 Sn at 2.73 Å", "Zn1": "3 Ni at 2.44 Å and 6 Zn at 2.72 Å", "Zn2": "4 Zn (1 at 2.42 and 3 at 2.72 Å), 1 Pt at 2.65 Å, 3 Ni at 2.72 Å and 3 Sn at 2.82 Å", "Sn": "1 Ni at 2.63 Å, 3 Pt at 2.73 Å and 3 Zn at 2.82 Å"}, "shortest_distances_of_other_pairs_Å": {"Sn–Sn": 3.46}, "lowest_mixture_of_other_formulas": [{"formula": "Ni2Zn3Sn2", "space_group": "P6_3/mmc", "share_of_atoms": 0.5, "formation_energy_eV_per_atom": -0.192, "structure_is_by_analogy": true}, {"formula": "Pt2Zn3Sn2", "space_group": "P6_3/mmc", "share_of_atoms": 0.5, "formation_energy_eV_per_atom": -0.471, "structure_is_from": "the Materials Project"}], "energy_above_that_mixture_meV_per_atom": 7}, "structure": {"cell": {"a": 4.224, "c": 15.436}, "sites": [["Ni", "2c", "1/3", "2/3", 0.25], ["Pt", "2a", 0, 0, 0], ["Zn", "2d", "1/3", "2/3", 0.75], ["Zn", "4e", 0, 0, 0.1716], ["Sn", "4f", "1/3", "2/3", 0.0797]], "relaxed_in": "r²SCAN", "before_relaxation": {"source": "a calculated one, made by putting other elements into a structure from the Materials Project or the Crystallography Open Database and relaxing it with the learned potential PET-OMat", "space_group": "P6_3/mmc", "cell": {"a": 4.298, "c": 15.477}, "sites": [["Ni", "2c", "1/3", "2/3", 0.25], ["Pt", "2a", 0, 0, 0], ["Zn", "2d", "1/3", "2/3", 0.75], ["Zn", "4e", 0, 0, 0.1709], ["Sn", "4f", "1/3", "2/3", 0.0783]]}}, "notes_on_the_results": {"notes": ["The formation energy is relative to ferromagnetic fcc Ni, fcc Pt, hcp Zn and grey Sn.", "No lower state came from starting with parallel or opposed spins."]}, "run_times": {"relaxation_and_ground_state": ["The learned potential PET-OMat, first guess at the structure, which DFT may not use (14 atoms): 9 s on 4 vCPUs (AMD EPYC).", "r²SCAN single point, 9 runs (14 atoms): from 9 s (243 k-points, light settings) to 43 s (243 k-points, spin-polarised, light settings) on 4 vCPUs (AMD EPYC), summing to 3.2 min.", "r²SCAN single point, 3 runs (28 atoms, spin-polarised, light settings): from 24 s (162 k-points) to 56 s (150 k-points) on 16 vCPUs (AMD EPYC), summing to 1.9 min.", "r²SCAN relaxation (14 atoms, 243 k-points, 6 steps): 15 s on 16 vCPUs (AMD EPYC).", "r²SCAN single point with band energies (14 atoms, 243 k-points, bands at 108 k-points): 15 s on 16 vCPUs (AMD EPYC).", "r²SCAN single point with density of states (14 atoms, 98 k-points, 784-point k-mesh for the density of states): 21 s on 4 vCPUs (AMD EPYC).", "r²SCAN+SOC single point with density of states (14 atoms, 98 k-points, 784-point k-mesh for the density of states): 34 s on 16 vCPUs (AMD EPYC).", "Together these used 63 vCPU-minutes."]}}